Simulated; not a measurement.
{"material": "A free film of antipolar orthorhombic (Pbca) Hf0.5Zr0.5O2 with (100) faces, 6 layers of cations thick, at its crystal's own lattice, with 1 × (H2O taken up) on each face of the cell", "series": ["A free film of Hf0.5Zr0.5O2 with faces that come from the fluorite cube's {100}, 6 layers of cations thick, at its crystal's own lattice, with 1 × (H2O taken up) on each face of the cell. What changes is the phase and its face.", "A free film of antipolar orthorhombic (Pbca) Hf0.5Zr0.5O2 with (100) faces, 6 layers of cations thick, at its crystal's own lattice, with both faces ended alike. What changes is the ending.", "A free film of a compound in the phase antipolar orthorhombic (Pbca) with (100) faces, 6 layers of cations thick, at its crystal's own lattice, with 1 × (H2O taken up) on each face of the cell. What changes is the compound.", "A free film of antipolar orthorhombic (Pbca) Hf0.5Zr0.5O2 with (100) faces, 6 layers of cations thick, at its crystal's own lattice, with n × (H2O taken up) on each face of the cell. What changes is the number n."], "method": "Plane-wave PAW DFT in VASP 6.6.1, with static nuclei and a 600 eV cutoff, on a neutral periodic film of Zr6Hf6O26H4 with 14 Å of vacuum and a dipole correction. It was cut from the crystal's r²SCAN+rVV10 structure (indexed on a cell of 10.023, 5.238 and 5.063 Å at 90.0°, 90.0° and 90.0°), with a face of 5.063 × 5.238 Å at 90.0°. Hf and Zr fill alternate planes, which cross the film. Energies are on a 2×2 k-mesh that is shifted off Γ. Levels are on a 2×2 one with Γ, which can miss a band's edge, and so are HSE06's energies, as differences from r²SCAN+rVV10's. One-shot HSE06 is HSE06's energy and levels on r²SCAN+rVV10's orbitals, without self-consistency. There is no vibrational energy, substrate or electrode. The learned potential PET-MAD, with an electrostatic term of ours, relaxed 453 arrangements of a face on 1 cut of the crystal, with the inside held, and then 47 whole films. It also relaxed 5 starts made from the forms that like films take at another thickness or strain, in a smaller cell or in a like compound, or from its own with Hf and Zr exchanged. With steps from PET-MAD, r²SCAN+rVV10 relaxed 3 structures, and this is the lowest that keeps the phase. The others ended +0.04 and +0.09 eV from it. No larger cell was searched, and no other phase unless this film or a like one fell into it. Every atom was free, with no symmetry. The other functionals' values are single points on that structure and on its crystal's. By our own marks, a film keeps its phase if at most a twentieth of its middle layers' bonds break, as few are new, and as vectors they lie within 0.35 Å of the crystal's on average. A bond that moves by over 1.2 Å counts as broken.", "known_errors": ["r²SCAN+rVV10's adsorption energies of water, with no vibrations, against 10 heats measured on oxides' powders: 39% off on average (our mark is 25%), and 10 are too large in size; the changes between them are 59% off (mark 50%), and 26 of 33 go the right way. This missed our marks.", "r²SCAN+rVV10's adsorption energies of water and ammonia, with no vibrations, against 6 from thermal desorption off single faces of TiO2 and MgO: 24% off on average (our mark is 25%), and 5 are too large in size; the changes between them are 40% off (mark 50%), and 6 of 6 go the right way. This met our marks.", "r²SCAN+rVV10's surface energies with water, against 7 measured on powders: 62% off on average (our mark is 25%), and 0 are too large in size; the changes between them are 92% off (mark 50%), and 13 of 17 go the right way. This missed our marks.", "The crystals' ionisation energies in HSE06, one-shot or self-consistent, against 9 from photoemission on oxides and GaN: 7% off on average (our mark is 10%), and 3 are too large in size; the changes between them are 71% off (mark 50%), and 24 of 27 go the right way. This missed our marks.", "A search with twice the effort, from another seed, found a lower form, by over 0.02 J/m², in 3 of 34 films with an ending or moved ions that keep their phase. The largest gain was 0.09 J/m², or 8% of their mean surface energy.", "The records give the forms so found, but a film with no such start may have missed as much.", "With hydrogen on the faces, the levels depend on which of several nearly tied arrangements is lowest. In 33 of our first 94 watered films with several forms, those within 0.1 eV of each other differed by over 0.5 eV in the vacuum's step, and by up to 1.9 eV, or 30% of an ionisation energy.", "In PBEsol, Quantum ESPRESSO's energies for each area differ from VASP's by 1.1% on average, in 82 of our bare films.", "On average over the 306 of our bare Hf0.5Zr0.5O2 films that had both, one-shot HSE06 differs from self-consistent HSE06 by 0.2% in the energy for each area, +0.05 eV (+0.6%) in the ionisation energy and +0.13 eV (+2.4%) in the gap."], "doubts": ["Some of these results are doubtful; see the notes after them."], "thickness_at_the_crystal's_density_nm": 1.5, "r²SCAN+rVV10_phase": "Of the 40 bonds that its middle has as cut, it has broken 0, and it has made 0 new. As vectors they lie 0.02 Å from the crystal's. The coordination there is 6.9. So it keeps its phase.", "energies": {"about": "The film's energy over that of its crystal and the gases, for the area of its two faces, so it's their mean. The cell takes up 2 H2O, as free molecules at 0 K.", "surface_energy_J_per_m2": {"r²SCAN+rVV10": 1.006, "r²SCAN": 0.844, "PBEsol": 0.728, "LDA": 0.706, "one-shot HSE06": 0.802, "HSE06": 0.796, "spread_as_percent_of_the_main_value": 30}, "the_compound's_usual_phase": "monoclinic (P2₁/c)", "the_film's_energy_over_that_phase's_crystal_and_the_gases_meV_per_cation": {"r²SCAN+rVV10": 299.0, "r²SCAN": 273.8, "PBEsol": 241.8, "LDA": 221.6, "one-shot HSE06": 275.9, "HSE06": 275.2}, "its_own_crystal's_part_of_that_meV_per_cation": {"r²SCAN+rVV10": 21.6, "r²SCAN": 40.9, "PBEsol": 40.9, "LDA": 26.8, "one-shot HSE06": 54.8, "HSE06": 55.4}, "coverage": "3.77 × (H2O taken up) per nm²", "energy_of_the_change_from_the_bare_film_eV": {"for": "each (H2O taken up)", "r²SCAN+rVV10": -2.034, "r²SCAN": -1.889, "PBEsol": -1.823, "LDA": -2.227, "one-shot HSE06": -1.732, "HSE06": -1.732, "methods_agree_on_the_sign": "yes"}}, "r²SCAN+rVV10_stress": {"about": "The film's stress beyond its crystal's, as the mean of its two faces. It's positive where a face would shrink, and x is along the cell's first axis.", "surface_stress_N_per_m": {"xx": -2.82, "yy": 0.43, "xy": 0.01}}, "levels_eV": {"the_top's_vacuum_over_the_bottom's": {"r²SCAN+rVV10": 0.0, "r²SCAN": 0.0, "PBEsol": 0.0, "LDA": 0.0, "HSE06": 0.0}, "about_the_edges": "Against the vacuum beside each face. The film's own edges are its last filled and first empty levels, wherever in the film they lie. The crystal's edges are those of the bulk, placed by the mean potential at the middle layers' cations, so they leave out surface states and confinement.", "the_film's_own_edges": {"r²SCAN+rVV10": {"top": {"ionisation_energy": 6.81, "electron_affinity": 2.37}, "bottom": {"ionisation_energy": 6.81, "electron_affinity": 2.36}, "gap": 4.44}, "one-shot HSE06": {"top": {"ionisation_energy": 7.59, "electron_affinity": 1.9}, "bottom": {"ionisation_energy": 7.59, "electron_affinity": 1.89}, "gap": 5.7}, "HSE06": {"top": {"ionisation_energy": 7.6, "electron_affinity": 2.01}, "bottom": {"ionisation_energy": 7.6, "electron_affinity": 2.01}, "gap": 5.59}}, "the_crystal's_edges": {"r²SCAN+rVV10": {"top": {"ionisation_energy": 6.97, "electron_affinity": 2.5}, "bottom": {"ionisation_energy": 6.97, "electron_affinity": 2.49}, "gap": 4.48}, "one-shot HSE06": {"top": {"ionisation_energy": 7.73, "electron_affinity": 2.03}, "bottom": {"ionisation_energy": 7.73, "electron_affinity": 2.02}, "gap": 5.71}, "HSE06": {"top": {"ionisation_energy": 7.76, "electron_affinity": 2.15}, "bottom": {"ionisation_energy": 7.76, "electron_affinity": 2.14}, "gap": 5.62}}, "change_in_the_crystal's_ionisation_energy_from_the_bare_film_as_the_faces'_mean": {"r²SCAN+rVV10": -0.87, "one-shot HSE06": -0.87, "HSE06": -0.83, "methods_agree_on_the_sign": "yes"}}, "r²SCAN+rVV10_structure": {"about": "Coordinations are Hoppe's effective ones, with their weighted bond lengths. An anion's charge is Bader's, with its hydrogens'. A face's anions are those down to 1.2 Å under its outer layer of cations.", "space_group_within_0.05_A": "P2_1", "its_cut_leaves_two_like_faces": true, "the_crystal": {"coordination": 6.9, "bond_A": 2.141, "bader_charge_e": 2.67, "anions": ["8 O on 3 cations at 2.11 Å, -1.33 e", "8 O on 4 cations at 2.18 Å, -1.34 e"]}, "layers_of_cations_from_the_top": {"coordination": [6.1, 6.8, 6.9, 6.9, 6.8, 6.1], "bond_A": [2.106, 2.139, 2.142, 2.142, 2.139, 2.106], "bader_charge_e": [2.63, 2.66, 2.67, 2.67, 2.66, 2.63]}, "spacings_between_them_A": [2.302, 2.698, 2.305, 2.698, 2.302], "their_changes_from_the_crystal's_percent": [-0.5, 0.0, -0.3, 0.0, -0.5], "each_face's_anions_and_any_foreign_ones_inside": {"top": ["1 O on 2 cations at 1.98 Å, -1.23 e", "2 O on 4 cations at 2.20 Å, -1.36 e", "1 OH on 1 cation at 2.04 Å, -0.67 e", "1 OH on 2 cations at 2.10 Å, -0.66 e"], "bottom": ["1 O on 2 cations at 1.98 Å, -1.23 e", "2 O on 4 cations at 2.20 Å, -1.36 e", "1 OH on 1 cation at 2.04 Å, -0.67 e", "1 OH on 2 cations at 2.10 Å, -0.66 e"]}, "cell_A": [[5.063, 0.0, 0.0], [0.0, 5.238, 0.0], [0.0, 0.0, 31.3]], "fractional_positions": {"H": "0.2917 0.6367 0.7771; 0.1722 0.9892 0.7436; 0.3342 0.4891 0.2563; 0.2151 0.1363 0.2229", "O": "0.2231 0.6971 0.7503; 0.0916 0.1435 0.7298; 0.5907 0.3160 0.7285; 0.5029 0.7643 0.6687; 0.0078 0.7339 0.6676; 0.0007 0.2574 0.6528; 0.4968 0.2471 0.6498; 0.8736 0.8840 0.5936; 0.3745 0.6335 0.5922; 0.3685 0.1295 0.5669; 0.8748 0.3830 0.5666; 0.0063 0.7639 0.5076; 0.5037 0.7406 0.5072; 0.0020 0.2406 0.4927; 0.4994 0.2640 0.4923; 0.6312 0.8831 0.4333; 0.1376 0.6294 0.4331; 0.1316 0.1335 0.4078; 0.6325 0.3841 0.4063; 0.0091 0.7471 0.3502; 0.5053 0.7574 0.3472; 0.4982 0.2340 0.3323; 0.0032 0.2643 0.3312; 0.9154 0.8161 0.2714; 0.4144 0.6435 0.2702; 0.2839 0.1969 0.2496", "Hf": "0.2680 0.4562 0.6996; 0.2473 0.9616 0.6231; 0.2487 0.4663 0.5367; 0.2571 0.9663 0.4633; 0.2587 0.4617 0.3769; 0.2381 0.9563 0.3003", "Zr": "0.7527 0.0524 0.6934; 0.7515 0.5398 0.6229; 0.7475 0.0376 0.5369; 0.7583 0.5377 0.4630; 0.7546 0.0399 0.3770; 0.7534 0.5525 0.3065"}}, "notes_on_the_results": {"doubts": ["The bare film that its change counts from is only metastable, 0.36 J/m² over one that has left the phase, in r²SCAN+rVV10."]}, "run_times": ["a crystal's r²SCAN+rVV10 relaxation in VASP, with steps from PET-MAD, 2 runs (12 to 24 atoms): 255 to 776 s each on 16 vCPUs (AMD EPYC).", "a search of the faces with the learned potential PET-MAD, 5 runs (36 to 42 atoms): 137 to 305 s each on 16 vCPUs (AMD EPYC).", "a film's r²SCAN+rVV10 relaxation in VASP, with steps from PET-MAD, 7 runs (36 to 42 atoms): 451 to 788 s each on 16 vCPUs (AMD EPYC, Intel Xeon).", "relaxations with the learned potential PET-MAD, 9 runs (36 to 42 atoms): 24 to 100 s each on 8 vCPUs (AMD EPYC, Intel Xeon).", "a film's single points in VASP, in r²SCAN+rVV10, r²SCAN, PBEsol and the LDA, with Bader's charges by critic2, 2 runs (36 to 42 atoms): 619 to 801 s each on 16 vCPUs (AMD EPYC).", "a film's one-shot HSE06 single point in VASP, after one in r²SCAN+rVV10, 2 runs (36 to 42 atoms): 341 to 358 s each on 16 vCPUs (AMD EPYC, Intel Xeon).", "a film's HSE06 single point in VASP, after one in r²SCAN+rVV10, 2 runs (36 to 42 atoms): 1,711 to 2,319 s each on 32 vCPUs (Intel Xeon).", "a crystal's single points in VASP, in r²SCAN+rVV10, r²SCAN, PBEsol and the LDA, with Bader's charges by critic2 (24 atoms): 262 s on 8 vCPUs (Intel Xeon).", "a crystal's one-shot HSE06 single point in VASP, after one in r²SCAN+rVV10, 2 runs (24 atoms): 183 to 281 s each on 16 vCPUs (AMD EPYC, Intel Xeon).", "a crystal's HSE06 single point in VASP, after one in r²SCAN+rVV10, 3 runs (12 to 24 atoms): 929 to 4,930 s each on 32 vCPUs (AMD EPYC).", "a crystal's single points in VASP, in r²SCAN+rVV10, r²SCAN, PBEsol and the LDA, with Bader's charges by critic2, 2 runs (12 to 24 atoms): 322 to 505 s each on 16 vCPUs (AMD EPYC).", "a crystal's one-shot HSE06 single point in VASP, after one in r²SCAN+rVV10 (12 atoms): 210 s on 8 vCPUs (AMD EPYC).", "a molecule's r²SCAN+rVV10 relaxation in VASP, and its single points in the other functionals (3 atoms): 457 s on 16 vCPUs (AMD EPYC)."]}